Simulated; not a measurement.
{"formula": "RbSn2(PO4)3", "space_group": "R-3", "property": "Seebeck coefficient against doping and temperature", "of": {"carriers": "holes"}, "method": {"name": "Boltzmann equation at a constant relaxation time, on r²SCAN's bands with spin–orbit coupling", "program": "The DFT code and BoltzTraP2 26.3.1", "known_error": "In our only tests with gaps over 1 eV in r²SCAN, on three oxides and TiCoSb, whose gaps reach 2.2 eV, it fell short of all 14 measured coefficients, typically by a third. Our checks add no k-points between the lines that a note describes, so a value can occasionally be off by several times what they show, above all where many bands cross near an edge, as in a supercell."}, "notes": ["Each mass is that of one parabolic band with as many holes and the same conductivity or Seebeck coefficient.", "The values without an axis are for grains of all orientations side by side.", "While one sign of carrier conducts, the coefficient depends on how the relaxation time changes with energy, and not on its length. The second set of values has scattering in proportion to the density of states, which in doped crystals missed measurements by more, nearly always falling short, and sometimes had the wrong sign.", "Doping only moves the Fermi level in the static crystal's bands, which is crude at 10²¹ per cm³. Phonon drag and polarons are left out, and whether the crystal can be so doped or so heated isn't calculated.", "The remaining notes are on the crystal's structure and ground state.", "The gap in r²SCAN is typically 20 to 30% too narrow, by our tests."], "caution": "Some of these results are doubtful; see the notes after them.", "values": {"net_doping_per_cm3": [1e+18, 1e+19, 1e+20, 1e+21], "seebeck_coefficient_microvolt_per_K": {"300 K": [794, 596, 397, 195], "600 K": [841, 642, 444, 245], "900 K": [881, 682, 484, 287]}, "seebeck_coefficient_with_scattering_by_density_of_states_microvolt_per_K": {"300 K": [831, 633, 434, 236], "600 K": [858, 659, 460, 259], "900 K": [878, 680, 481, 281]}, "seebeck_coefficient_by_axis_microvolt_per_K": {"a": {"300 K": [790, 591, 392, 190], "600 K": [840, 642, 443, 245], "900 K": [880, 682, 483, 286]}, "c": {"300 K": [802, 604, 405, 202], "600 K": [842, 643, 444, 245], "900 K": [882, 684, 486, 288]}}, "conductivity_over_relaxation_time_1e18_per_ohm_m_s": {"300 K": [0.0014, 0.014, 0.14, 1.3], "600 K": [0.00096, 0.0096, 0.095, 0.91], "900 K": [0.00077, 0.0077, 0.076, 0.74]}, "conductivity_over_relaxation_time_by_axis_1e18_per_ohm_m_s": {"a": {"300 K": [0.0013, 0.013, 0.13, 1.2], "600 K": [0.00088, 0.0088, 0.087, 0.83], "900 K": [0.0007, 0.007, 0.07, 0.67]}, "c": {"300 K": [0.0016, 0.016, 0.16, 1.5], "600 K": [0.0011, 0.011, 0.11, 1.1], "900 K": [0.00091, 0.0091, 0.09, 0.87]}}, "fermi_level_below_the_valence_band_top_eV": {"300 K": [-0.2, -0.14, -0.08, -0.02], "600 K": [-0.44, -0.32, -0.2, -0.07], "900 K": [-0.68, -0.5, -0.32, -0.14]}, "conductivity_mass_in_electron_masses": {"300 K": [20, 20, 20, 22], "600 K": [29, 29, 30, 31], "900 K": [37, 37, 37, 38]}, "seebeck_mass_in_electron_masses": {"300 K": [10, 10, 10, 9.2], "600 K": [7.4, 7.4, 7.3, 7.0], "900 K": [6.7, 6.7, 6.7, 6.6]}, "highest_power_factor_over_relaxation_time_1e10_W_per_m_K2_s": {"300 K": 4.9, "600 K": 5.4, "900 K": 6.1}, "doping_at_that_power_factor_per_cm3": {"300 K": 1e+21, "600 K": 1e+21, "900 K": 1e+21}, "seebeck_coefficient_at_that_power_factor_microvolt_per_K": {"300 K": 195, "600 K": 245, "900 K": 287}, "gap_of_these_bands_eV": 4.54}, "structure": {"cell": {"a": 8.332, "c": 24.115}, "sites": [["Rb", "3a", 0, 0, 0], ["Rb", "3b", 0, 0, 0.5], ["Sn", "6c", 0, 0, 0.1493], ["Sn", "6c", 0, 0, 0.3443], ["P", "18f", 0.0017, 0.2894, 0.2505], ["O", "18f", 0.0299, 0.8265, 0.0955], ["O", "18f", 0.0392, 0.2174, 0.1965], ["O", "18f", 0.0743, 0.8557, 0.3964], ["O", "18f", 0.0896, 0.8593, 0.7042]], "relaxed_in": "r²SCAN", "starting_structure": "a measured one from the Crystallography Open Database"}, "ground_state": {"method": "r²SCAN", "program": "dft", "energy_above_hull_meV_per_atom": 0, "magnetic_order": "none"}, "notes_on_the_results": {"notes": ["The holes are so heavy that they may hop rather than move in bands, which the calculation assumes.", "The bands have a gap of 4.54 eV, against a gap of 4.54 eV without spin–orbit coupling.", "Within 0.3 eV of their top, the valence bands have maxima at Γ (one valley, shared by 2 bands), at Γ (one valley, shared by 2 bands, 0.12 eV lower), at the zone-boundary point k = (0, 0, 1.5) (one valley, shared by 3 bands, 0.18 eV lower) and at the zone-boundary point k = (0, 0, 1.5) (one valley, 0.27 eV lower). Here k is in the reciprocal axes of the conventional cell. Valleys with a barrier of under 15 meV between them count as one. Where two bands cross, the interpolation can make the crossing look like a valley.", "The sums count the calculated bands' states within 1.2 eV of the band edges, with BoltzTraP2's limit on the Fermi function's argument (fd._FD_XMAX) set to 60. For the second set, our script finds the mean squared velocity at each energy in bins of 0.005 meV, on up to eight randomly shifted k-meshes.", "BoltzTraP2 interpolated the bands from 361 k-points that symmetry leaves distinct, and misses further points near the edges by about 1 meV. The crystal's lattice planes lie up to 8.0 Å apart, so each k-point near a band edge was put on a line of 16 across the zone, at right angles to those planes. As a check, the sums were repeated with lines of half as many, and with a Fourier series that is smoother from one line to the next, each time with other random shifts. That changes the given tables of Seebeck coefficients and conductivities by 3% or less, with a coefficient's size taken as at least 86 μV/K and at most 500.", "The highest power factor is sought among the dopings of 10¹⁷ to 10²¹ per cm³ that give the coefficient the carriers' own sign, and leave the Fermi level within 0.5 eV of the gap. At 300, 600 and 900 K it is still rising at one of those limits."]}, "run_times": {"this_property": ["r²SCAN+SOC single point with band energies, 3 runs (36 atoms, 25 k-points): from 21 s (bands at 3 k-points) to 99 s (bands at 59 k-points) on 16 vCPUs (Intel Xeon), summing to 2.8 min.", "r²SCAN+SOC single point with band energies, 2 runs (36 atoms, 25 k-points): 93 s (bands at 159 k-points) and 4.7 min (bands at 160 k-points) on 16 vCPUs (Intel Xeon).", "BoltzTraP2, band interpolation and Boltzmann transport, 3 runs (36 atoms, 20 bands): from 16 s (361 irreducible k-points) to 23 s (181 irreducible k-points) on 4 vCPUs (AMD EPYC), summing to 59 s.", "BoltzTraP2, band interpolation and search for valleys (36 atoms, 20 bands, 48 irreducible k-points): 2 s on 4 vCPUs (AMD EPYC).", "Together these used 2.5 vCPU-hours."]}}